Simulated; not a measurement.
{"formula": "SrNi2Cu", "space_group": "R3m", "property": "relaxed structure and formation energy", "method": {"name": "r²SCAN", "program": "dft", "known_error": "On magnetic metals in our tests, it missed measured formation enthalpies by 0.08 eV per atom and volumes by 2% on average. Its competing phases and elements may have used any of our builds. Put on one zero, their energies agreed within 0.13 meV per atom in nine of ten, but about one magnetic run in fifty ended in another state."}, "notes": ["A learned potential took the relaxation's first steps, and DFT finished it. No distortion of lower symmetry was looked for, except any that an order of spins or orbitals brings, so the crystal may be unstable against one.", "The hull is built from a list of measured and predicted phases of these elements, in the same method. Most of those were relaxed by a learned potential and then loosely by DFT, which in a few left the potential's cell as it was.", "In our tests the cohesive energies of 22 transition metals missed by 0.4 eV per atom on average, and a compound carries its elements' errors in proportion.", "The states at the Fermi level are averaged over about 0.1 eV.", "A label such as Ni1 counts that element's sites, in the structure's order.", "The formation energy is relative to fcc Sr (ferromagnetic in r²SCAN, unlike the real metal; the moments lower that metal by about 8 meV per Sr atom), ferromagnetic fcc Ni and fcc Cu.", "Our list of phases has no other structure of this formula, so none was compared."], "caution": "Some of these results are doubtful; see the notes after them.", "values": {"formation_energy_eV_per_atom": -0.028, "energy_above_hull_meV_per_atom": 15, "cohesive_energy_eV_per_atom": 3.78, "band_gap_eV": 0.0, "states_at_fermi_level_per_eV_per_atom": 0.54, "unenhanced_sommerfeld_coefficient_mJ_per_K2_per_mol_of_atoms": 1.26, "density_g_per_cm3": 6.04, "volume_Å3_per_atom": 18.47, "magnetic_order": "ferromagnetic", "kind_of_order_is_decided_in_this_method": false, "net_moment_μB_per_formula_unit": 0.6, "dimensions_of_bonding": 3, "is_polar": true, "nearest_neighbours_Å": {"Ni–Ni": 2.36, "Ni–Cu": 2.39, "Sr–Ni": 2.88}, "neighbours": {"Sr": "10 Ni (1 at 2.88 and 9 at 3.26 to 3.57 Å) and 4 Cu (1 at 2.89 and 3 at 3.25 Å)", "Ni1": "3 Ni at 2.36 Å, 3 Cu at 2.43 Å and 4 Sr (1 at 2.88 and 3 at 3.26 Å)", "Ni2": "3 Ni at 2.36 Å, 3 Cu at 2.39 Å and 6 Sr (3 at 3.40 and 3 at 3.57 Å)", "Cu": "6 Ni (3 at 2.39 and 3 at 2.43 Å) and 4 Sr (1 at 2.89 and 3 at 3.25 Å)"}, "lowest_mixture_of_other_formulas": [{"formula": "Sr2Ni3", "space_group": "P-3m1", "share_of_atoms": 0.573, "formation_energy_eV_per_atom": -0.048, "structure_is_from": "OQMD"}, {"formula": "SrNiCu12", "space_group": "Fm-3c", "share_of_atoms": 0.292, "formation_energy_eV_per_atom": -0.049, "structure_is_by_analogy": true}, {"formula": "Ni", "share_of_atoms": 0.135}], "energy_above_that_mixture_meV_per_atom": 15}, "structure": {"cell": {"a": 4.073, "c": 15.43}, "sites": [["Sr", "3a", 0, 0, 0], ["Ni", "3a", 0, 0, 0.1866], ["Ni", "3a", 0, 0, 0.5074], ["Cu", "3a", 0, 0, 0.8124]], "relaxed_in": "r²SCAN", "before_relaxation": {"source": "a calculated one from the Alexandria database", "space_group": "R3m", "cell": {"a": 4.121, "c": 15.434}, "sites": [["Sr", "3a", 0, 0, 0], ["Ni", "3a", 0, 0, 0.1882], ["Ni", "3a", 0, 0, 0.5074], ["Cu", "3a", 0, 0, 0.8107]]}}, "notes_on_the_results": {"notes": ["The relaxed crystal is itself among the listed phases, one from Alexandria.", "The magnetic order is undecided, since the lowest states are too close to rank with confidence. DFT often gives a metal weak moments that the real one lacks, so this one's may not be real."]}, "run_times": {"relaxation_and_ground_state": ["The learned potential PET-OMat, first guess at the structure, which DFT may not use (4 atoms): 11 s on 4 vCPUs (AMD EPYC).", "r²SCAN single point, 8 runs: from 7 s (4 atoms, 675 k-points, light settings) to 33 s (8 atoms, 392 k-points, spin-polarised, light settings) on 4 vCPUs (AMD EPYC), summing to 2.1 min.", "r²SCAN single point (8 atoms, 2,000 k-points, spin-polarised): 37 s on 16 vCPUs (AMD EPYC).", "r²SCAN relaxation, 3 runs (4 atoms, spin-polarised): from 11 s (675 k-points, 5 steps) to 36 s (4,000 k-points, 4 steps) on 16 vCPUs (AMD EPYC), summing to 83 s.", "r²SCAN single point (4 atoms, 675 k-points, spin-polarised, light settings): 39 s on 4 vCPUs (AMD EPYC).", "r²SCAN single point, 5 runs (spin-polarised, light settings): from 55 s (8 atoms, 350 k-points) to 2.1 min (16 atoms, 216 k-points) on 16 vCPUs (AMD EPYC), summing to 6.7 min.", "r²SCAN single point with band energies (4 atoms, 4,000 k-points, bands at 317 k-points, spin-polarised): 26 s on 16 vCPUs (AMD EPYC).", "Together these used 2.6 vCPU-hours."]}}